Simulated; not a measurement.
{"formula": "La2SiO5", "space_group": "C2/c", "property": "core-level shift in X-ray photoemission", "of": {"line": "Si 2p", "reference": "silicon, in space group 227"}, "method": {"name": "r²SCAN without spin–orbit coupling, with a core electron taken out of one atom in a supercell of 96 atoms, and the valence electrons relaxed (ΔSCF). Our own script subtracts the reference crystal's result", "program": "VASP 6.6.1, with our DFT code and pydefect 0.10.1 for a charged supercell's images", "known_error": "In our tests on 16 lines of oxides with a gap, 11 shifts were 0.4 to 1.5 eV above the measured ones, by 1.1 on average, and the others, which were Ti's and those of the narrow-gap Bi₂O₂Se, were up to 0.8 below them."}, "notes": ["The hole leaves the supercell charged. The screening part includes a correction of +0.52 eV for its periodic images, with the electrons' permittivity of 3.4 to 3.6 that our DFT code gives in r²SCAN.", "Where Si is bonded to oxygen or fluorine, as here, its line is less sure than usual. In our tests on oxides, a second code's shifts differed from VASP's by 0.3 to 0.5 eV.", "Counted from the valence band's top, as the known error's measurements of such crystals are too, a shift tells as much of that top as of the atom's charge. Counted from the Fermi level, as most spectra are, the line would lie higher by up to that top's real distance from the conduction band. The top is r²SCAN's, whose error differs between kinds of state, so a small shift between two crystals with unlike tops may be the functional's.", "The reference is counted from its valence band's top, so the shift is higher than it would be from its Fermi level, by up to its gap. The reference's hole is corrected for its periodic images, and that is subtracted with it.", "A positive shift is a higher binding energy than the reference's. The initial-state part is from the level's depth in the ground state, and the screening part is positive where the hole is screened less well than in the reference. Satellites, vibrations and surfaces are left out.", "The level's depth is from the crystal's own cell, and the screening part from two runs of the supercell with the same settings, with the hole and without. There the hole's atom is a species of its own, and the others may have softer PAW files.", "The reference was calculated at its measured structure.", "The remaining notes are on the crystal's structure and ground state.", "The gap in r²SCAN is typically 20 to 30% too narrow, by our tests."], "caution": "The crystal's structure or ground state is in some doubt; see the notes after the results.", "values": {"binding_energy_from_the_valence_band_top_eV": 98.81, "binding_energy_shift_eV": 0.02, "initial_state_part_eV": -1.96, "screening_part_eV": 1.99, "counted_from": "the valence band's top", "reference_counted_from": "the valence band's top"}, "structure": {"cell": {"a": 14.846, "b": 7.052, "c": 11.072, "beta": 121.6}, "sites": [["La", "8f", 0.0369, 0.2495, 0.4628], ["La", "8f", 0.1461, 0.1235, 0.8313], ["Si", "8f", 0.1787, 0.4153, 0.3126], ["O", "8f", 0.0167, 0.0891, 0.8947], ["O", "8f", 0.0964, 0.5143, 0.1589], ["O", "8f", 0.118, 0.2203, 0.3124], ["O", "8f", 0.1913, 0.4448, 0.9386], ["O", "8f", 0.2067, 0.13, 0.6649]], "relaxed_in": "r²SCAN", "starting_structure": "a calculated one from the Alexandria database"}, "ground_state": {"method": "r²SCAN", "program": "our DFT code", "energy_above_hull_meV_per_atom": 23, "magnetic_order": "none"}, "notes_on_the_results": {"notes": ["The remaining notes are on the crystal's structure and ground state.", "The crystal lies 23 meV per atom above another structure of this formula, one from the Materials Project in space group P2_1/c."]}, "run_times": {"this_property": ["Our DFT code, r²SCAN DFPT permittivity and Born charges with their ground state (32 atoms, 24 k-points, further k-points of its own for the field's response): 25 s on 16 vCPUs (AMD EPYC).", "Our DFT code, r²SCAN DFPT permittivity and Born charges with their ground state (2 atoms, 9×9×9 k-mesh, further k-points of its own for the field's response): 3 s on 4 vCPUs (AMD EPYC).", "pydefect, image-charge correction, 2 runs: 2 s each on 4 vCPUs.", "Its runs, timed or not, include those on its reference."]}}